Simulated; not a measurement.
{"formula": "Ca3Mg7Zn4", "space_group": "C2/m", "property": "Bader charges", "method": {"name": "r²SCAN, with Bader's analysis of the density", "program": "our DFT code", "known_error": "In our tests on over 100 crystals, our DFT code's and VASP's mean charges of an element differed by 0.01 e in the median, and by about 0.3 e at most, in perchlorates, where our DFT code's match a calculation with all the electrons."}, "notes": ["Sites are numbered by element in the order of the structure's list, and are given only where an element's atoms differ by 0.05 e or more.", "A Bader charge is not an oxidation state: in a salt it's usually smaller, and in an alloy it also counts how the atoms share the space.", "Our own script averages the atoms' charges, and gives any maximum of the density on a bond between two like atoms of a non-metal or metalloid to those atoms.", "Electrons between the atoms, as in an electride, count as an atom's unless the density has a maximum there."], "structure": {"cell": {"a": 16.77, "b": 4.458, "c": 10.658, "beta": 124.95}, "sites": [["Ca", "2a", 0, 0, 0], ["Ca", "4i", 0.3071, 0, 0.2963], ["Mg", "2c", 0, 0, 0.5], ["Mg", "4i", 0.1647, 0, 0.4261], ["Mg", "4i", 0.3192, 0, 0.9856], ["Mg", "4i", 0.4897, 0, 0.7041], ["Zn", "4i", 0.112, 0, 0.8233], ["Zn", "4i", 0.3374, 0, 0.7395]], "relaxed_in": "r²SCAN", "starting_structure": "a calculated one from the Alexandria database"}, "values": {"mean_charges_e": {"Ca": 1.33, "Mg": 0.98, "Zn": -2.72}, "charges_of_unlike_sites_e": {"Ca1": 1.39, "Ca2": 1.3, "Mg1": 0.6, "Mg2": 0.94, "Mg3": 1.22, "Mg4": 0.99, "Zn1": -2.85, "Zn2": -2.59}, "mean_basin_volumes_Å3": {"Ca": 16.2, "Mg": 13.3, "Zn": 46.3}}, "ground_state": {"method": "r²SCAN", "program": "our DFT code", "energy_above_hull_meV_per_atom": 21, "magnetic_order": "none"}, "run_times": {"this_property": ["Our DFT code, r²SCAN single point with Bader charges (14 atoms, 288 k-points): 21 s on 16 vCPUs (AMD EPYC)."]}}